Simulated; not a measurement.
{"material": "amorphous SiO₂/largely crystalline HfO₂ with an oxide layer of 75% Ti and 25% Y", "family": "dipole layers between amorphous silica and largely crystalline hafnia", "design": {"dopant": "Ti", "codopant": "Y", "share": 25}, "added_cations_1e14_per_cm2": {"Ti": 5.44, "Y": 1.81}, "method": "Learned potentials made this structure. NEP89 quenched the two films, and PET-MAD relaxed them, and then, with every mass set to 25 u, melted the middle of the stack at 5000 K, held it at 3200 K for 4.5 ps, cooled it to 1400 K in 9 ps and then to 100 K, and relaxed it. r²SCAN at 500 eV (PAW, Γ point, dipole correction) then relaxed it for up to 12 steps, towards 0.12 eV/Å. Atoms tagged 0 stayed where the potentials put them, and those tagged 2 moved as one body. The undoped stacks' and crystalline oxides' values were calculated beforehand in the DFT code, with the same PAW files. A threshold shift is the vacuum step of a blank, which is the same stack with a layer of HfO₂, less this stack's.", "check_against_measurements": "This method missed its check: for six elements, differences between mean shifts were 0.32 V off, where 0.25 was allowed and predicting no change gives 0.44. That supports a large change's direction, and not its size. The other quantities are unchecked. Measured with Ti alone, in other stacks: about +0.25 V for 1 nm of its oxide (Maeng et al., Applied Physics Letters 96, 082905, 2010). Measured with Y alone, in other stacks: −0.14 V for 0.1 nm of its oxide, and −0.22 V for 0.7 nm (Zheng et al., IEEE Transactions on Electron Devices, 2022).", "limits": "There is no silicon channel, gate metal or fixed charge, and the layer was put at the interface by hand. The potentials have no explicit long-range electrostatics. PET-MAD's energies favour large dipoles more than r²SCAN's do, so it probably exaggerates differences between layers. The slab's free faces can set its gap. The melt's height is fixed by an assumed volume for each oxide, which the added thickness mostly repeats.", "note": "This is one small glass. Its step scatters from glass to glass by 0.6 to 1.2 V, depending on the layer, so only the mean of many is a prediction. A state's shares are as the DFT code divides it among the atoms, and another division would give other shares.", "zero_of_the_shifts": "The blank only adds HfO₂ to HfO₂, which should shift nothing, yet its vacuum step lies 0.26 ± 0.05 V from that of the stack with no layer, for an unknown cause. So the zero of these shifts is unsure by about that much, and those from the blank were mostly more negative than the measured ones. This layer's mean shift is negative from the blank and positive from the stack with no layer, so the calculation doesn't show which way it moves a threshold.", "threshold_shift_of_all_cells_V": {"mean": -0.105, "standard_error": 0.063, "cells": 127, "mean_from_the_stack_with_no_layer": 0.158}, "r2SCAN": {"vacuum_step_hafnia_less_silica_eV": -1.538, "slab_gap_eV": 3.113, "highest_filled_state_shares": {"O": 0.95, "Si": 0.02, "Hf": 0.02, "Ti": 0.01, "Y": 0.01}, "lowest_empty_state_shares": {"O": 0.18, "Si": 0.0, "Hf": 0.02, "Ti": 0.79, "Y": 0.0}, "threshold_shift_V": 0.448, "largest_force_left_eV_per_angstrom": 0.06, "dopants": {"Ti": {"effective_coordination_number": 4.44, "oxygen_bond_angstrom": 1.896, "share_of_its_oxygens_on_Si": 0.04, "share_of_its_oxygens_on_Hf": 0.84}, "Y": {"effective_coordination_number": 5.33, "oxygen_bond_angstrom": 2.268, "share_of_its_oxygens_on_Si": 0.27, "share_of_its_oxygens_on_Hf": 0.64}}, "Si_O_Si_bridges": 45, "oxygens_on_one_Si": 6, "O_O_bonds": 0}, "structure_from_the_learned_potentials": {"cell_angstrom": [10.5, 10.5, 29.0], "elements": "O O O Si O O Si Si O O O O O O Si O O Si Si O O O Si O O Si Si Si Si O O O Si Si O O O O O O O O O Si O Si O O O O O O Si Si Si O Si O Si O Si O O Si O Si Si O O O O O O O Hf Hf O O O Hf O O O Hf O Hf Hf O O O O Hf O Hf O O Hf O Hf O Hf O O Hf O Hf O O O O O O Hf O O O O Hf Hf Hf O O O O O Hf O Hf O O O Hf Hf Hf O O Hf O Hf O O O O O O O O Ti O Y Ti O O O O Ti Ti Y O Ti O O O Ti O O O", "tags": "01010100010011000111100111110000001010000111001100110011100000001111001121211112211112222111111121111222212212222111221122211112121121122122112111111111111111111111111", "positions_angstrom": [[1.491, 1.993, 8.914], [10.274, 4.847, 9.854], [9.067, 2.102, 5.408], [3.216, 8.587, 12.174], [9.126, 8.83, 7.566], [2.421, 3.937, 10.381], [10.117, 4.784, 8.29], [3.852, 3.66, 6.577], [1.049, 8.034, 7.632], [5.5, 8.567, 9.936], [8.272, 7.332, 5.565], [5.706, 0.946, 8.135], [7.331, 2.211, 9.782], [0.205, 10.187, 9.087], [5.2, 6.271, 7.192], [8.322, 10.027, 5.37], [3.523, 3.583, 8.137], [0.507, 1.035, 9.911], [2.224, 3.877, 11.97], [9.621, 6.217, 12.075], [7.817, 7.696, 10.814], [2.605, 4.09, 5.665], [10.39, 8.672, 8.568], [1.452, 0.6, 11.213], [9.759, 8.952, 14.846], [8.191, 2.318, 11.169], [6.762, 8.954, 10.871], [9.929, 4.725, 11.391], [1.323, 4.971, 6.039], [8.034, 4.657, 5.762], [4.728, 7.453, 6.186], [4.507, 6.543, 8.639], [7.152, 0.854, 8.886], [3.943, 8.838, 6.482], [3.139, 8.047, 10.625], [4.949, 4.838, 6.487], [8.571, 3.902, 11.543], [9.481, 3.463, 7.586], [6.614, 1.457, 5.689], [8.233, 0.871, 7.667], [0.058, 4.29, 5.3], [7.398, 10.168, 9.958], [2.933, 5.982, 14.993], [4.144, 7.998, 9.318], [1.112, 4.947, 7.667], [1.286, 8.006, 6.02], [9.697, 1.706, 10.633], [3.693, 1.647, 10.189], [4.82, 10.1, 6.055], [6.773, 6.34, 7.453], [0.623, 4.077, 12.277], [10.229, 7.714, 9.868], [9.26, 3.594, 5.968], [5.319, 1.043, 6.545], [2.838, 2.788, 9.339], [1.837, 8.655, 12.957], [2.995, 1.069, 11.55], [9.29, 6.03, 7.65], [9.034, 8.709, 5.941], [0.013, 8.662, 5.292], [8.076, 6.075, 6.569], [2.578, 8.879, 5.631], [1.52, 6.485, 5.542], [8.101, 0.973, 6.044], [6.428, 9.181, 12.414], [3.794, 5.913, 13.645], [9.365, 7.722, 11.248], [9.727, 8.985, 12.142], [3.565, 8.89, 8.06], [4.25, 2.17, 6.149], [3.699, 10.23, 12.202], [7.312, 1.923, 12.441], [6.96, 5.441, 23.002], [5.432, 6.885, 15.983], [4.248, 5.678, 23.102], [3.97, 9.735, 19.111], [7.488, 4.215, 19.918], [2.93, 0.919, 19.874], [0.382, 5.61, 17.923], [4.364, 1.775, 23.141], [8.272, 0.326, 23.144], [5.246, 0.722, 18.434], [4.992, 3.411, 19.329], [9.182, 5.455, 19.282], [2.863, 3.755, 17.158], [7.029, 7.368, 22.316], [1.466, 3.634, 21.533], [5.326, 7.391, 23.535], [0.046, 3.558, 23.121], [7.827, 6.768, 14.528], [5.412, 8.437, 18.643], [9.236, 7.689, 16.141], [0.22, 10.378, 19.36], [9.498, 1.56, 18.964], [8.36, 1.373, 20.75], [0.135, 7.32, 19.914], [9.622, 9.148, 22.937], [2.596, 6.728, 20.141], [3.861, 5.277, 19.458], [5.455, 5.54, 18.245], [9.413, 8.881, 19.369], [8.088, 8.126, 23.708], [8.375, 6.251, 21.171], [9.238, 5.178, 22.696], [5.755, 2.024, 21.708], [3.475, 2.276, 18.543], [2.778, 2.184, 22.06], [4.958, 5.465, 21.287], [8.091, 10.221, 18.623], [2.394, 5.09, 22.539], [3.043, 0.067, 23.301], [8.547, 9.081, 21.227], [6.45, 3.946, 21.554], [10.129, 6.056, 15.289], [3.332, 9.33, 21.002], [7.873, 5.132, 17.586], [10.321, 6.838, 23.182], [4.237, 9.004, 22.771], [6.474, 7.177, 17.644], [6.816, 0.285, 17.159], [4.695, 3.725, 23.616], [5.556, 0.085, 23.262], [8.083, 3.365, 22.6], [3.144, 6.229, 17.745], [8.435, 7.327, 18.394], [4.285, 5.187, 16.268], [9.915, 3.544, 18.855], [9.449, 1.87, 22.478], [5.161, 9.942, 15.713], [0.27, 0.42, 23.089], [2.432, 3.851, 19.734], [0.333, 9.861, 13.569], [6.892, 0.185, 21.636], [1.545, 7.241, 18.372], [3.124, 0.826, 17.108], [2.941, 7.418, 22.997], [1.751, 0.288, 21.568], [4.182, 7.495, 13.079], [1.358, 6.895, 21.79], [5.862, 8.839, 21.368], [0.377, 1.923, 20.973], [0.059, 5.091, 21.075], [0.9, 8.864, 21.904], [2.385, 9.122, 18.094], [9.904, 0.812, 16.844], [5.044, 4.956, 14.109], [7.638, 2.161, 17.989], [6.695, 3.792, 18.058], [1.193, 1.906, 18.116], [6.278, 2.816, 14.229], [8.962, 5.459, 14.155], [4.312, 1.804, 14.65], [7.482, 1.305, 15.501], [5.685, 3.614, 16.483], [8.385, 3.76, 14.578], [3.641, 0.415, 15.396], [1.189, 0.124, 17.21], [6.182, 8.364, 14.404], [0.076, 8.522, 17.439], [9.303, 2.007, 15.351], [2.784, 2.419, 12.491], [0.071, 3.276, 16.049], [2.991, 5.187, 12.461], [0.903, 3.745, 17.503], [7.404, 8.725, 16.399], [10.069, 1.222, 13.989], [1.694, 10.348, 15.346]]}, "structure_after_r2SCAN": {"cell_angstrom": [10.5, 10.5, 29.0], "elements": "O O O Si O O Si Si O O O O O O Si O O Si Si O O O Si O O Si Si Si Si O O O Si Si O O O O O O O O O Si O Si O O O O O O Si Si Si O Si O Si O Si O O Si O Si Si O O O O O O O Hf Hf O O O Hf O O O Hf O Hf Hf O O O O Hf O Hf O O Hf O Hf O Hf O O Hf O Hf O O O O O O Hf O O O O Hf Hf Hf O O O O O Hf O Hf O O O Hf Hf Hf O O Hf O Hf O O O O O O O O Ti O Y Ti O O O O Ti Ti Y O Ti O O O Ti O O O", "tags": "01010100010011000111100111110000001010000111001100110011100000001111001121211112211112222111111121111222212212222111221122211112121121122122112111111111111111111111111", "positions_angstrom": [[1.491, 1.993, 8.914], [10.342, 4.887, 9.839], [9.067, 2.102, 5.408], [3.295, 8.647, 12.121], [9.126, 8.83, 7.566], [2.399, 3.958, 10.372], [10.117, 4.784, 8.29], [3.852, 3.66, 6.577], [1.049, 8.034, 7.632], [5.555, 8.552, 9.866], [8.272, 7.332, 5.565], [5.706, 0.946, 8.135], [7.334, 2.207, 9.771], [0.234, 10.177, 9.08], [5.2, 6.271, 7.192], [8.322, 10.027, 5.37], [3.523, 3.583, 8.137], [0.539, 1.026, 9.882], [2.243, 3.936, 11.968], [9.679, 6.268, 12.039], [7.845, 7.71, 10.857], [2.605, 4.09, 5.665], [10.39, 8.672, 8.568], [1.483, 0.596, 11.201], [9.973, 9.341, 14.727], [8.276, 2.34, 11.1], [6.8, 8.973, 10.798], [9.95, 4.761, 11.358], [1.323, 4.971, 6.039], [8.034, 4.657, 5.762], [4.728, 7.453, 6.186], [4.507, 6.543, 8.639], [7.152, 0.854, 8.886], [3.943, 8.838, 6.482], [3.156, 8.141, 10.571], [4.949, 4.838, 6.487], [8.587, 3.945, 11.407], [9.481, 3.463, 7.586], [6.614, 1.457, 5.689], [8.233, 0.871, 7.667], [0.058, 4.29, 5.3], [7.478, 10.138, 9.877], [3.234, 6.165, 14.87], [4.168, 8.008, 9.296], [1.112, 4.947, 7.667], [1.286, 8.006, 6.02], [9.751, 1.734, 10.564], [3.706, 1.693, 10.182], [4.82, 10.1, 6.055], [6.773, 6.34, 7.453], [0.648, 4.184, 12.287], [10.232, 7.712, 9.851], [9.26, 3.594, 5.968], [5.319, 1.043, 6.545], [2.826, 2.813, 9.336], [1.92, 8.661, 12.903], [3.019, 1.128, 11.543], [9.29, 6.03, 7.65], [9.034, 8.709, 5.941], [0.013, 8.662, 5.292], [8.076, 6.075, 6.569], [2.578, 8.879, 5.631], [1.52, 6.485, 5.542], [8.101, 0.973, 6.044], [6.455, 9.355, 12.291], [3.992, 6.028, 13.472], [9.406, 7.777, 11.24], [9.81, 9.054, 12.087], [3.565, 8.89, 8.06], [4.25, 2.17, 6.149], [3.735, 10.309, 12.205], [7.524, 1.894, 12.415], [7.474, 5.752, 22.715], [5.803, 7.144, 15.776], [4.761, 5.989, 22.815], [4.421, 10.023, 18.818], [7.986, 4.53, 19.629], [3.372, 1.213, 19.552], [0.841, 5.913, 17.631], [4.878, 2.086, 22.854], [8.785, 0.637, 22.857], [5.682, 1.015, 18.139], [5.467, 3.684, 19.073], [9.684, 5.753, 19.008], [3.31, 3.992, 16.856], [7.543, 7.679, 22.029], [1.979, 3.945, 21.246], [5.84, 7.702, 23.248], [0.559, 3.869, 22.834], [8.202, 7.002, 14.464], [5.839, 8.676, 18.428], [9.649, 7.959, 15.972], [0.707, 10.678, 19.046], [9.983, 1.87, 18.68], [8.864, 1.688, 20.469], [0.623, 7.62, 19.632], [10.136, 9.459, 22.65], [3.092, 7.036, 19.863], [4.353, 5.562, 19.22], [5.934, 5.788, 17.99], [9.902, 9.182, 19.082], [8.602, 8.437, 23.422], [8.888, 6.562, 20.884], [9.752, 5.488, 22.409], [6.269, 2.335, 21.422], [3.959, 2.568, 18.244], [3.292, 2.495, 21.773], [5.472, 5.776, 21.0], [8.55, 10.51, 18.379], [2.907, 5.401, 22.252], [3.556, 0.378, 23.014], [9.061, 9.392, 20.94], [6.963, 4.257, 21.267], [10.587, 6.398, 15.065], [3.838, 9.653, 20.719], [8.353, 5.41, 17.281], [10.835, 7.148, 22.895], [4.751, 9.316, 22.484], [6.9, 7.449, 17.411], [7.262, 0.542, 16.924], [5.209, 4.036, 23.329], [6.069, 0.396, 22.975], [8.596, 3.676, 22.313], [3.615, 6.467, 17.513], [8.896, 7.622, 18.116], [4.697, 5.419, 16.039], [10.391, 3.851, 18.553], [9.963, 2.181, 22.191], [5.531, 10.208, 15.478], [0.784, 0.731, 22.802], [2.921, 4.143, 19.439], [0.541, 10.065, 13.356], [7.405, 0.496, 21.349], [2.028, 7.512, 18.098], [3.534, 1.087, 16.818], [3.455, 7.729, 22.71], [2.265, 0.599, 21.281], [4.333, 7.58, 12.887], [1.871, 7.206, 21.503], [6.376, 9.15, 21.081], [0.882, 2.236, 20.681], [0.56, 5.384, 20.774], [1.413, 9.175, 21.618], [2.862, 9.376, 17.802], [10.329, 1.112, 16.591], [5.311, 5.146, 13.88], [8.119, 2.454, 17.727], [7.186, 4.078, 17.793], [1.624, 2.212, 17.803], [6.624, 3.04, 14.076], [9.336, 5.698, 14.082], [4.662, 2.04, 14.358], [7.887, 1.548, 15.29], [6.115, 3.847, 16.248], [8.75, 3.978, 14.386], [4.004, 0.642, 15.1], [1.624, 0.399, 16.947], [6.526, 8.596, 14.284], [0.542, 8.818, 17.177], [9.699, 2.265, 15.119], [2.745, 2.456, 12.479], [0.505, 3.565, 15.738], [3.084, 5.212, 12.421], [1.346, 4.036, 17.186], [7.764, 9.006, 16.209], [10.411, 1.485, 13.727], [2.045, 10.596, 15.089]]}, "run_times": ["melt and quench of 2 cells with the learned potential PET-MAD, 64 runs (167 atoms): 3,027 to 7,310 s each on 4 vCPUs (AMD EPYC, Intel Xeon).", "r²SCAN relaxation, 128 runs (167 atoms): 113 to 884 s each on 16 vCPUs (AMD EPYC, Intel Xeon).", "HSE06 single point, 4 runs (167 atoms): 478 to 940 s each on 16 vCPUs (AMD EPYC, Intel Xeon)."]}